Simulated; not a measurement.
{"title": "A matched pair for the selective deposition of Mo: MoF₆, with no inhibitor, on Ta(110) and on Si₃N₄", "precursor": "MoF₆ [molybdenum hexafluoride]", "co-reactant": "H₂ [hydrogen]", "series": ["Selective deposition: MoF₆ [molybdenum hexafluoride], with no inhibitor, on two surfaces. The first is each member in turn, and the second is amorphous Si₃N₄ with 4.3 NH₂ and 4.3 NH per nm²"], "method": "Plane-wave PAW DFT, on periodic slabs. Learned potentials quenched any glass and proposed the poses and paths, and r²SCAN+rVV10 refined the lowest, so it gives the structures, bond lengths and charges. The other functionals' energies are single points on those structures, with hybrids only where the slab has a gap. A lower pose or path may exist, and only a few sorts of first reaction were searched.", "known_errors": "Such calculations failed our test of whether they predict a measured selectivity. A kinetic rule, which we fixed beforehand, turned their energies into a call of growth on one surface, on the other, or with no selectivity. It was right for 22 of 50 published cases (44%), where always saying “no selectivity” is right for 25. Of the 25 selective cases it got 6 and had 3 backwards, and it called 9 of the other 25 selective. Where all the functionals agreed it was right for 19 of 38. On 24 further cases it got 11, as does that same guess. This tests the slabs, the energies and that rule together, and says nothing of any one energy's accuracy. The simpler comparisons of rates that are given here weren't tested themselves, and neither they nor the methods' agreement should be read as a forecast of whether or where a film grows. Each surface is one small, ideal patch, which is taken to stay as it is. A rate is that of the most reactive site that was found, however scarce, so a face with few such sites can seem as reactive as one with many. Steps, grain boundaries, dirt, later reactions, the precursor's decomposition in the gas and the growth of nuclei are left out, so a ratio of first steps' rates isn't a film's selectivity. This method's transition states missed our check against measurements: r²SCAN+rVV10 put 18 of 19, mostly of small molecules on silicon and metals, lower against the gas than experiments do, and was off by 0.38 eV on average (76% of their mean size, or 3.7 decades in a rate at 250 °C), and rev-vdW-DF2 by 0.30 eV (59%). A second check judged r²SCAN+rVV10's mean errors by pass marks that we fixed beforehand. Its measurements are mostly of small molecules, and its desorptions mostly of weakly bound ones, near 200 K. The 55 free-energy barriers to desorption from metals were 22% off, mostly too high, which passes, but is no better than guessing one value for all (rev-vdW-DF2 was 30% off, mostly too low, and misses). Without Au and Ag r²SCAN+rVV10's error is 32%, which would miss. The 31 on bare oxides and graphite were 18% off, which passes (rev-vdW-DF2 was 29% off, and misses). The 20 prefactors of desorption were 1.5 decades off, mostly too high, which only just passes, but is no better than guessing one value for all. The 16 free-energy barriers to a first reaction on metals were 26% off, mostly too low, which misses (rev-vdW-DF2 was 26% off, mostly too low, and misses). The 14 free-energy barriers to a layer's decomposition on metals were 51% off, mostly too high, which misses, and is no better than guessing one value for all (rev-vdW-DF2 was 50% off, and misses). The worst was four times too high, in a perfect layer that left its fragments no free site, and 3 more layers gave no value. The 10 chances that a precursor reacts at a collision were 4.2 decades off, too high in 8, which misses, and is no better than guessing one value for all (rev-vdW-DF2 was 4.0 decades off, too high in 8, and misses). About half of those references are our estimates from the dose that saturates a face, whereas the calculation is for its best site. The 12 chances that H₂ or CH₄ reacts at a collision with a metal were 1.6 decades off, too high in 12, which passes (rev-vdW-DF2 was 1.0 decades off, too high in 10, and passes). The 43 full layers' densities were 27% off, which misses. On metals the outcome was right for 42 of 43 molecules that react on heating, and 18 of 27 that leave whole, which misses. Another 5 of its slowest cases hadn't ended. No rate was checked for a precursor of Mo, Ru or Hf, on a native oxide, or for any precursor on a layer. The Si₃N₄ slab isn't in its lowest form. The values here count from the slab as it was prepared, unless they say otherwise.", "definitions": "Energies are electronic ones, in eV, with no zero-point term. A binding energy, a top and a reaction energy count from the surface and the molecule apart, and are negative where they lie lower. A reaction's top is its highest saddle, or what stands in for one, and its products may lie higher still. Its barrier is that top above the whole molecule's bound state, as it's given. No barrier was searched between that state and the gas or a path's start, so the desorption barrier is taken as the binding's size. A reaction's values are those of the site where its path was followed, and its product may lie lower at another. A table of the fastest reaction's rates takes each method's own fastest at each temperature. A star marks what is bound to the surface, and ·H a molecule or ligand that has taken up a hydrogen.", "rates": {"about": "Rates are by transition-state theory, from each named method's energies on r²SCAN+rVV10's structures, with a value for each temperature. The spread is the range of the methods' logarithms. rev-vdW-DF2 and optB88-vdW are close kin, so their agreement shows little. Gases are ideal, with their translation, rigid rotation, symmetry number and spin. Calculated vibrations are r²SCAN+rVV10's harmonic ones, of the whole molecule and of the surface's light atoms that it engages. A small imaginary one counts as real, and any under 50 cm⁻¹ is raised to that. Estimated vibrations come from a rule of ours, which turns a gas's rigid motions into soft vibrations and is fitted to calculated ones, so their prefactors are only typical ones. On 919 calculated states, most of them outside that fit, it misses the free energy's thermal part by 12% on average (about 13-fold in a rate at 280 °C), and by far more with bulky ligands, so it's shifted to match a like calculated state where there is one. Every site is taken to cover 0.2 nm², to match the calculated one, to ignore its neighbours and to trap each molecule that strikes it while it's empty. Desorption follows from that by detailed balance. “At once” marks a constant over kT/h, about 10¹³ s⁻¹, where this theory fails and no spread is given. A reaction's rate is how fast an unreacted site is converted for good, if that were its only reaction. A product can fall back until its by-product leaves, or until a further step uses it up, which is assumed to take a second. Only the time that a site spends unreacted is counted, so a rate can exceed that step's. A reaction with no barrier, whose product lies below the bound molecule, is taken straight from the gas, with no wait as that molecule, so its rate is an upper limit. The rate includes the wait for a molecule, so it can't exceed the collisions, and methods that all reach that limit may still differ on the barrier. Tunnelling, other conformers and a weakly bound molecule's free gliding are left out, so the spread isn't the whole error. These are single steps on an ideal face, and not rates of growth.", "celsius": [250, 400, 550], "pressures_Pa": {"precursor": 10, "co-reactant": 100}}, "surfaces": {"Ta(110)": {"is": "bare Ta(110)", "work_function_eV": {"r²SCAN+rVV10": 4.98}}, "Si₃N₄": {"is": "amorphous Si₃N₄ with 4.3 NH₂ and 4.3 NH per nm²", "note": "This is one patch of 1.2 nm² of one glass, whose sites differ from each other and from other patches'. Its top has tetrahedra that share an edge, which may be unusually reactive.", "slab's_band_edges_from_the_vacuum_eV": {"r²SCAN+rVV10": {"highest_filled": -4.53, "lowest_empty": -0.76}, "HSE06-D3(BJ)": {"highest_filled": -5.15, "lowest_empty": -0.75}}}}, "precursor_on_the_clean_surfaces": {"Ta(110)": {"cell": "1.23 nm², 64 atoms before the gas, 3×3 k-points and 570 eV", "doubts": ["Some of these results are doubtful; see the notes after them."], "whole_molecule": {"held_by": "5 bonds between its F and the face's Ta", "shortest_distances_Å": {"its F to the face's Ta": 2.06}, "its_most_stretched_bond": "Mo–F, by 21%", "bader_charge_of_the_bound_molecule_e": -1.69, "binding_energy_eV": {"r²SCAN+rVV10": -4.28, "rev-vdW-DF2": -3.14, "optB88-vdW": -3.41, "spread": "1.14 eV (27%)"}, "vibrations": "calculated", "desorption": {"log10_prefactor_per_second_at_400_C": 15.2, "log10_rate_constant_per_second": {"r²SCAN+rVV10": [-25.0, -16.0, -10.4], "rev-vdW-DF2": [-14.0, -7.5, -3.4], "optB88-vdW": [-16.6, -9.5, -5.0], "spread": [11.0, 8.5, 7.0]}}}, "fastest_reaction_by_r²SCAN+rVV10_at_400_C": {"equation": "MoF₆ → MoF₄* + F* + F*", "doubts": ["Some of these results are doubtful; see the notes after them."], "sort": "a reaction in which its Mo–F bond parts", "bader_charge_of_the_gas's_atoms_at_its_end_e": -3.48, "reaction_energy_eV": {"r²SCAN+rVV10": -8.38, "rev-vdW-DF2": -7.1, "optB88-vdW": -7.26, "spread": "1.28 eV (15%)"}, "vibrations": "calculated", "notes_on_the_results": {"doubts": ["No barrier was found on the path to its product, so its rate is an upper limit.", "Bonds other than its own changed too, and the energies include that.", "Its reaction energy is that of a lower form of the product, to which no way was calculated."]}}, "other_reactions": [{"equation": "MoF₆ → MoF₄* + F* + F*, in which further bonds part too", "doubts": ["Some of these results are doubtful; see the notes after them."], "r²SCAN+rVV10": {"reaction_energy_eV": -8.3}, "notes_on_the_results": {"doubts": ["Its top is a constrained structure, and no saddle.", "Another proposed path, which might be lower, came to nothing in DFT.", "Bonds other than its own changed too, and the energies include that."]}}], "notes_on_the_results": {"doubts": ["The bound molecule has a bond far longer than in the gas (Mo–F, by 21%), so it's only loosely called whole."]}}, "Si₃N₄": {"cell": "1.16 nm², 105 atoms before the gas, 1×1 k-points and 570 eV", "whole_molecule": {"held_by": "1 bond between its Mo and the face's N and 4 hydrogen bonds between its F and the face's H", "shortest_distances_Å": {"its Mo to the face's N": 2.32, "its F to the face's H": 2.12}, "bader_charge_of_the_bound_molecule_e": -0.38, "binding_energy_eV": {"r²SCAN+rVV10": -1.23, "rev-vdW-DF2": -0.95, "optB88-vdW": -1.14, "HSE06-D3(BJ)": -1.15, "spread": "0.28 eV (23%)"}, "vibrations": "calculated", "desorption": {"log10_prefactor_per_second_at_400_C": 17.3, "log10_rate_constant_per_second": {"r²SCAN+rVV10": [7.0, 9.3, 10.8], "rev-vdW-DF2": [9.7, 11.4, 12.5], "optB88-vdW": [7.9, 10.0, 11.3], "HSE06-D3(BJ)": [7.8, 9.9, 11.3], "spread": [2.7, 2.1, 1.7]}}}, "fastest_reaction_by_r²SCAN+rVV10_at_400_C": {"equation": "N–H* + MoF₆ → N–MoF₅* + HF", "doubts": ["Some of these results are doubtful; see the notes after them."], "sort": "exchange of its F with the face's N–H", "lengths_at_its_top_Å": {"N–H, parting": 1.43, "Mo–F, parting": 1.9, "Mo–N, forming": 2.2}, "barrier_eV": {"r²SCAN+rVV10": 0.59, "rev-vdW-DF2": 0.58, "optB88-vdW": 0.62, "HSE06-D3(BJ)": 0.6, "spread": "0.04 eV (7%)"}, "reaction_energy_with_the_by_product_in_the_gas_eV": {"r²SCAN+rVV10": -0.37, "rev-vdW-DF2": -0.33, "optB88-vdW": -0.47, "HSE06-D3(BJ)": -0.64, "spread": "0.31 eV (84%)"}, "desorption_barrier_of_the_by_product_eV": {"r²SCAN+rVV10": 0.44, "rev-vdW-DF2": 0.39, "optB88-vdW": 0.44, "HSE06-D3(BJ)": 0.35, "spread": "0.09 eV (20%)"}, "vibrations": "calculated", "log10_prefactor_per_second_at_400_C": 12.1, "notes_on_the_results": {"doubts": ["Another proposed path, which might be lower, came to nothing in DFT."]}}, "other_reactions": [{"equation": "MoF₆ → MoF₅* + F*, opening one of the face's Si–N bonds", "r²SCAN+rVV10": {"reaction_energy_eV": -1.85}, "notes_on_the_results": {"doubts": ["At 400 °C its product mostly falls back."]}}]}}, "co_reactant_on_what_the_precursor_leaves_at_250_C": {"Si₃N₄": {"the_fragment": "It's the product of N–H* + MoF₆ → N–MoF₅* + HF. The fragment is taken as given. By r²SCAN+rVV10 at 250 °C and 10 Pa it forms at 10^4.0 s⁻¹ for each site. That first reaction has doubts of its own. An atom that is called the face's may be the fragment's.", "cell": "1.16 nm², 110 atoms before the gas, 1×1 k-points and 570 eV", "whole_molecule": {"held_by": "no bond or hydrogen bond, going by distances", "shortest_distances_Å": {"its H to the face's Si": 3.14}, "bader_charge_of_the_bound_molecule_e": 0.0, "binding_energy_eV": {"r²SCAN+rVV10": -0.08, "rev-vdW-DF2": -0.09, "optB88-vdW": -0.11, "HSE06-D3(BJ)": -0.1, "spread": "0.03 eV"}, "vibrations": "calculated", "desorption": {"log10_prefactor_per_second_at_400_C": 12.4, "log10_rate_constant_per_second": {"r²SCAN+rVV10": [12.7, 12.6, 12.6], "rev-vdW-DF2": [12.6, 12.6, 12.5], "optB88-vdW": [12.4, 12.4, 12.4], "HSE06-D3(BJ)": [12.5, 12.5, 12.4], "spread": [0.3, 0.2, 0.2]}}}, "fastest_reaction_by_r²SCAN+rVV10_at_400_C": {"equation": "MoF₅* + H₂ → MoHF₄* + HF", "doubts": ["Some of these results are doubtful; see the notes after them."], "sort": "transfer of its hydrogen to the fragment's F", "lengths_at_its_top_Å": {"H–H, parting": 2.05, "Mo–F, parting": 3.18, "Mo–H, forming": 1.65}, "barrier_eV": {"r²SCAN+rVV10": 0.89, "rev-vdW-DF2": 0.95, "optB88-vdW": 1.01, "HSE06-D3(BJ)": 0.98, "spread": "0.12 eV (13%)"}, "top_eV": {"r²SCAN+rVV10": 0.81, "rev-vdW-DF2": 0.86, "optB88-vdW": 0.9, "HSE06-D3(BJ)": 0.88, "spread": "0.09 eV (11%)"}, "reaction_energy_with_the_by_product_in_the_gas_eV": {"r²SCAN+rVV10": 1.25, "rev-vdW-DF2": 1.23, "optB88-vdW": 1.31, "HSE06-D3(BJ)": 0.86, "spread": "0.45 eV (36%)"}, "the_same_with_the_product_settled_to_a_lower_form_which_the_rates_do_not_use_eV": {"r²SCAN+rVV10": 1.02, "rev-vdW-DF2": 0.99, "optB88-vdW": 1.09, "HSE06-D3(BJ)": 0.54, "spread": "0.55 eV (54%)"}, "desorption_barrier_of_the_by_product_eV": {"r²SCAN+rVV10": 0.64, "rev-vdW-DF2": 0.59, "optB88-vdW": 0.63, "HSE06-D3(BJ)": 0.6, "spread": "0.05 eV (8%)"}, "vibrations": "calculated", "log10_prefactor_per_second_at_400_C": 9.0, "notes_on_the_results": {"doubts": ["Its saddle is very loose, or another motion's."]}}, "log10_rate_of_the_fastest_reaction_per_site_per_second": {"r²SCAN+rVV10": [-6.8, -4.6, -3.3], "rev-vdW-DF2": [-7.2, -5.0, -3.6], "optB88-vdW": [-7.6, -5.2, -3.8], "HSE06-D3(BJ)": [-7.3, -5.1, -3.7], "spread": [0.8, 0.6, 0.5]}}}, "comparison": {"about": "These are calculated steps on ideal slabs, and no forecast of whether or where a film grows, even where the methods agree. A rule that we built on such steps called 22 of 50 published cases of selective deposition rightly (44%), where always saying “no selectivity” gets 25. What follows comes from the same states as the rates above. The precursor's uptake is how often an empty site gains it for at least a second. Where the bound molecule stays that long, every collision is assumed to count, less any that a calculated saddle before that state turns back. Otherwise it's the collisions times the chance of its likeliest reaction that leaves its central atom there. It has a range where a product can fall back or carry that atom off, or where the whole molecule, if it ignored its neighbours, would fill most sites but leaves within a second, as the further step that uses that state up takes a second or no time. Where r²SCAN+rVV10 has a by-product leave within that second, its calculated exit is the further step, and gives no range.", "log10_of_the_precursor's_uptake_on_Ta(110)_over_that_on_Si₃N₄": {"r²SCAN+rVV10": [0.2, 1.0, 1.7], "rev-vdW-DF2": [2.2, 2.9, 3.3], "optB88-vdW": [0.5, 1.8, "1.4 to 2.4"], "spread": [2.0, 1.9, 1.9]}, "at_400_C": "By r²SCAN+rVV10, on Ta(110) the precursor binds by 4.3 eV and stays, and is assumed to be taken up at every collision, which is an upper limit, as any barrier on its way in is left out. On Ta(110) its bound state already has a bond far longer than in the gas, and so is partly reacted. On Si₃N₄ the precursor is taken up by reacting (N–H* + MoF₆ → N–MoF₅* + HF), at about 10^3 s⁻¹. Its calculated uptake is at least tenfold faster on Ta(110) by all 3 methods. It's over 1 s⁻¹ on both by all 3 methods."}, "run_times": {"about": "Measured hours of all the calculations that this pair draws on, most of which other records share. A card is a GPU.", "programs": ["dft", "dft", "PET-MAD-S 1.6.0", "dft-python", "simple-dftd3 1.7"], "r²SCAN+rVV10": {"core_hours": 1370.29}, "rev-vdW-DF2": {"core_hours": 59.39}, "optB88-vdW": {"core_hours": 52.89}, "HSE06-D3(BJ)": {"core_hours": 2.89, "card_hours": 0.09}, "searches, and other runs": {"core_hours": 163.37, "card_hours": 0.1}}}